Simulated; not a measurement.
{"step": "AlH2Cl* → AlH2* + Cl*", "face": "γ-TiAl(110)", "about": "Part of a network of reactions for the thermal atomic layer deposition of TiAl on itself. The slab was cut from the crystal at rev-vdW-DF2's lattice (a = 2.808, c = 4.064 Å), and is 8.4 Å thick, with its lowest 57% of atoms held and Al outermost. Its indices are those of the usual four-atom cell, whose a is √2 times that one. In rev-vdW-DF2 it had the lowest surface energy, by only 1 to 3%, of 8 endings of 5 low-index faces that aren't polar, each in its smallest cell, at chemical potentials midway between those of the film's equilibria with its two neighbouring solids. In rev-vdW-DF2's tests of this slab with Cl, CO and an adatom, a finer k-mesh than the energies' moved an energy of adsorption by up to 0.02 eV (1.3%), a wider cell (where the site was the same) by 0.02 eV (1.4%), and more held layers by 0.09 eV (6.0%), where the percentages are of those energies' mean size. The film is taken to be this form of the crystal, though it may grow in another, or be amorphous. The clean slab has no moment in rev-vdW-DF2, but r²SCAN+rVV10 has a magnetic state that is 5 meV an atom lower, which isn't used.", "method": "Plane-wave PAW DFT in our DFT code. rev-vdW-DF2 made the structures and vibrations, from starts that learned potentials proposed, and r²SCAN+rVV10, optB88-vdW and RPBE are single points on those structures. optB88-vdW is close kin to rev-vdW-DF2, so their agreement shows little, and RPBE has no dispersion, so it binds large fragments too weakly. A star marks what is adsorbed. Each fragment is alone in its cell on a clean face, where a film that grows is crowded and rough. Energies are electronic, with no zero-point energy unless they say so. The slab is Al48Ti36, with its lowest 48 atoms held, in a cell of 1.37 nm² by 25 Å, with a dipole correction. Its k-mesh is 2×2 shifted for structures and 3×3 for energies, which are extrapolated from a Gaussian smearing of 0.2 eV. Each energy had a search for lower electronic states. rev-vdW-DF2's also tested for a magnet, and the other methods have spin only where it found one. Wavenumbers are with the slab held still, so by the reduced mass the stretch of a bond to one of its atoms is too low, by up to about half where that atom is much the lighter. Reactants and products are each at their lowest found, and apart, from runs that aren't among those timed here. Free molecules and solids were relaxed in rev-vdW-DF2 too, in cells and meshes of their own, and each method has one cutoff for them and the slab. Atoms count as bonded within 1.22 times the sum of their covalent radii plus 0.1 Å, and hollows of different stacking aren't told apart.", "search": "The learned potential PET-MAD began 18 scans and 40 guesses with the bonds half made, and refined the lowest, which it also tried at 24 other places. Another learned potential climbed from 32 copies of the lowest tops. A second search began from a low pose of AlH2Cl* that DFT had relaxed, and DFT also tried pulling that apart. DFT tried 3 of the lowest paths, and a lower one may exist. Moves between sites and conformers are taken to be faster than the step. One calculator jumped between all these structures, which is the likely cause of any warning on its trajectory's energy.", "known_errors": ["Against 15 barriers of small molecules on Ru, Rh, Ir and NiAl, derived from measurements (three are those of functionals that match molecular beams, one of them RPBE), the mean absolute error was 0.41 eV (46% of the mean size) in rev-vdW-DF2, 0.50 (55%) in r²SCAN+rVV10, 0.35 (39%) in optB88-vdW and 0.16 (18%) in RPBE. On average rev-vdW-DF2 put the 7 from the gas 0.56 eV (77%) too low, the 5 splittings on the surface 0.29 eV (31%) too low and the 3 recombinations 0.28 eV (22%) too high. In rev-vdW-DF2, 29 differences between them of over 0.2 eV (0.87 on average) were 58% off, and 86% had the right sign. So rev-vdW-DF2 missed our pass mark (0.2 eV and 25%, with differences under 50% off and 85% right in sign). RPBE met it. Trends between faces are barely tested. No measured case had a halogen, a precursor or a large ligand, or was on Mo or a silicide.", "In all 26 whole reactions that were checked against tabulated enthalpies (of metal halides, carbonyls and RuO₄), all four methods put the way from the gaseous precursor to the film too far uphill, by a mean 1.6 to 1.9 eV a molecule (47% to 57% of the mean size). Their spread doesn't show this error, and how it's shared among the steps is unknown.", "A random 162 steps were searched again on PET-MAD alone, about three times as hard and from another seed. In rev-vdW-DF2 its top was over 0.1 eV lower (about 14% of a typical barrier) in 24, and that much higher in 11. Only 10 of the lower ones were converged saddles that lead to the products, and those were at most 0.5 eV lower.", "As a test of the program alone, VASP made r²SCAN+rVV10 single points on the same structures for 1099 steps of smaller fragments without spin. Its barriers differed from our DFT code's by a mean 0.004 eV (0.6% of their mean size), and by at most 0.03."], "outcome": "The top is a saddle that was converged on DFT's forces, with a negative curvature along its mode. DFT relaxations from its two sides gave the structures before and after it. Those could stop at 0.05 eV/Å, so either may be a shelf and no true minimum.", "top_above_the_reactants_eV": {"rev-vdW-DF2": 0.55, "r²SCAN+rVV10": 0.64, "optB88-vdW": 0.52, "RPBE": 0.52, "range": "0.12 eV, 22% of their mean size (0.12 eV without RPBE)"}, "top_above_the_free_molecule_eV": {"rev-vdW-DF2": -1.56, "r²SCAN+rVV10": -1.73, "optB88-vdW": -1.52, "RPBE": -1.06, "range": "0.67 eV, 46% of their mean size (0.21 eV without RPBE)", "signs": "agree"}, "reaction_energy_eV": {"rev-vdW-DF2": 0.48, "r²SCAN+rVV10": 0.54, "optB88-vdW": 0.45, "RPBE": 0.44, "range": "0.10 eV, 21% of their mean size (0.09 eV without RPBE)", "signs": "agree"}, "rates": {"about": "By transition-state theory, at kT/h over the highest in free energy of the top and the two sides, with no tunnelling, diffusion or count of equivalent paths. Where two fragments meet, a constant is per site, and is to be multiplied by both coverages. The adsorbate's atoms vibrate harmonically on a rigid slab, with imaginary modes and those under 50 cm⁻¹ raised to that, which understates the entropy of what is loosely bound.", "°C": [200, 300, 400], "forward": {"rev-vdW-DF2_zero_point_change_to_the_top_eV": -0.05, "rev-vdW-DF2_prefactor_over_the_top_at_300_°C_per_s": "3.1e+12", "log10_rate_constant_per_s": {"rev-vdW-DF2": [7.1, 8.1, 8.8], "r²SCAN+rVV10": [6.2, 7.3, 8.1], "optB88-vdW": [7.4, 8.3, 9.0], "RPBE": [7.4, 8.3, 9.0], "range": [1.2, 1.0, 0.9], "range_without_RPBE": [1.2, 1.0, 0.9]}}, "backward": {"rev-vdW-DF2_zero_point_change_to_the_top_eV": 0.0, "rev-vdW-DF2_prefactor_over_the_top_at_300_°C_per_s": "2.5e+12", "log10_rate_constant_per_s": {"rev-vdW-DF2": [11.6, 11.7, 11.8], "r²SCAN+rVV10": [11.4, 11.6, 11.7], "optB88-vdW": [11.6, 11.8, 11.9], "RPBE": [11.5, 11.7, 11.8], "range": [0.2, 0.2, 0.2], "range_without_RPBE": [0.2, 0.2, 0.2]}}, "from_the_gas": {"about": "Of an ideal gas that is trapped at every collision, and then either leaves or takes this step, on 15 sites a nm².", "collisions_per_site_and_s_at_10_Pa": [10000.0, 9100.0, 8400.0], "log10_chance_per_collision": {"rev-vdW-DF2": [0.0, 0.0, 0.0], "r²SCAN+rVV10": [0.0, 0.0, 0.0], "optB88-vdW": [0.0, 0.0, 0.0], "RPBE": [0.0, 0.0, 0.0], "range": [0.0, 0.0, 0.0], "range_without_RPBE": [0.0, 0.0, 0.0]}}}, "in_rev-vdW-DF2": {"apart": {"AlH2Cl*": "Al to 4 Al and 1 Ti; H to 1 Al and 2 Ti; H to 1 Al", "AlH2*": "Al to 4 Al and 1 Ti; H to 1 Al", "Cl*": "Cl to 2 Al"}, "along_the_path": {"before": {"eV_against_the_top_on_the_structures_mesh": -0.24, "parting_Al1–Cl2_Å": 2.35, "bonded": "Al to 4 Al and 1 Ti; Cl to 1 Al; H to 1 Al"}, "top": {"eV_against_the_top_on_the_structures_mesh": 0.0, "parting_Al1–Cl2_Å": 3.08, "bonded": "Al to 4 Al and 1 Ti; Cl to 2 Al; H to 1 Al"}, "after": {"eV_against_the_top_on_the_structures_mesh": -0.05, "parting_Al1–Cl2_Å": 3.51, "bonded": "Al to 4 Al and 1 Ti; Cl to 2 Al; H to 1 Al"}}, "at_the_top": {"bonds_to_the_slab_Å": {"Al1–Al(s)": [2.61, 2.87, 2.88, 3.14], "Al1–Ti(s)": [2.67], "Cl2–Al(s)": [2.31, 2.82], "H3–Al(s)": [1.73]}, "own_bonds_Å": {"Al1–H3": 1.82, "Al1–H4": 1.59}, "bader_charge_e": -1.39, "bader_charges_e": {"Al1": 1.01, "Cl2": -0.84, "H3": -0.88, "H4": -0.68}, "work_function_eV": {"clean": 4.29, "with_it": 4.71}, "d_band_centre_of_the_bonded_atoms_when_clean_eV": 1.13, "largest_move_of_a_slab_atom_Å": 0.22, "wavenumbers_cm-1": "73i 55 123 202 227 257 420 460 520 1058 1348 1849", "structure_Å": "Al1 0.00 0.00 1.37; Cl2 2.08 2.13 2.17; H3 -1.41 1.07 1.78; H4 0.30 -0.59 2.81; Ti(s) 0.21 -0.26 -1.28; Al(s) 2.26 -1.68 -0.01; Al(s) -1.90 -1.66 -0.03; Al(s) 2.32 1.12 0.11; Al(s) -2.00 1.17 0.16; Al(s) 2.22 3.96 0.02"}}, "notes": ["No barrier was sought between the gas and its adsorbed state."], "doubts": ["Some of these results are doubtful; see the notes after them."], "notes_on_the_results": {"doubts": ["AlH2Cl* is 0.14 eV higher in rev-vdW-DF2 in the lowest pose found with no bond past the usual limit."]}, "run_times": ["a search for a fragment's poses with the learned potential PET-MAD (88 atoms): 189 s on 16 vCPUs (AMD EPYC).", "a search for a step's saddles with the learned potential PET-MAD, 2 runs (88 atoms): 964 to 1,429 s each on 16 vCPUs (AMD EPYC).", "rev-vdW-DF2 search for a saddle and its ends in our DFT code, with the learned potential PET-MAD choosing the steps, 4 runs (88 atoms): 302 to 503 s each on 16 vCPUs (AMD EPYC, Intel Xeon).", "rev-vdW-DF2 relaxation of a slab in our DFT code (84 atoms): 24 s on 16 vCPUs (AMD EPYC).", "rev-vdW-DF2 single point on a slab in our DFT code, with a search for lower electronic states, 3 runs (84 to 88 atoms): 22 to 905 s each on 16 vCPUs (AMD EPYC, Intel Xeon).", "r²SCAN+rVV10 single point on a slab in our DFT code, with a search for lower electronic states, 2 runs (84 to 88 atoms): 85 to 156 s each on 16 vCPUs (AMD EPYC).", "optB88-vdW single point on a slab in our DFT code, with a search for lower electronic states, 2 runs (84 to 88 atoms): 35 to 39 s each on 16 vCPUs (AMD EPYC).", "RPBE single point on a slab in our DFT code, with a search for lower electronic states, 2 runs (84 to 88 atoms): 26 to 82 s each on 16 vCPUs (AMD EPYC, Intel Xeon).", "searches for saddles and their ends with a learned potential, and not DFT (88 atoms): 21 s on one shared H100.", "rev-vdW-DF2 force constants of an adsorbate by finite differences in our DFT code (88 atoms): 226 s on 16 vCPUs (AMD EPYC)."]}